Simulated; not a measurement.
{"formula": "Ca3ScRhO6", "space_group": "R-3c", "property": "relaxed structure and formation energy", "method": {"name": "r²SCAN", "program": "dft", "known_error": "On oxides and halides in our tests, it missed measured formation enthalpies by 0.07 eV per atom and volumes by 1% on average. Its competing phases and elements may have used any of our builds. Put on one zero, their energies agreed within 0.13 meV per atom in nine of ten, but about one magnetic run in fifty ended in another state."}, "notes": ["A learned potential took the relaxation's first steps, and DFT finished it. No distortion of lower symmetry was looked for, except any that an order of spins or orbitals brings, so the crystal may be unstable against one.", "The hull is built from a list of measured and predicted phases of these elements, in the same method. Most of those were relaxed by a learned potential and then loosely by DFT, which in a few left the potential's cell as it was.", "In our tests the cohesive energies of 22 transition metals missed by 0.4 eV per atom on average, and a compound carries its elements' errors in proportion.", "The formation energy is relative to fcc Ca, hcp Sc (ferromagnetic in r²SCAN, unlike the real metal; the moments lower that metal by about 40 meV per Sc atom), fcc Rh and O₂ molecules.", "Our list of phases has no other structure of this formula, so none was compared.", "In our tests on compounds of Rh, Ir, Pd, Pt or Au with oxygen or a halogen, the gap in r²SCAN was typically 30 to 50% narrower than HSE06's, which may itself be too wide."], "structure": {"cell": {"a": 9.237, "c": 10.813}, "sites": [["Ca", "18e", 0.3682, 0, 0.25], ["Sc", "6a", 0, 0, 0.25], ["Rh", "6b", 0, 0, 0], ["O", "36f", 0.0227, 0.1821, 0.382]], "relaxed_in": "r²SCAN", "before_relaxation": {"source": "a guess, made by putting other elements into another crystal's structure, and relaxing or resizing it with learned potentials", "space_group": "R-3c", "cell": {"a": 9.243, "c": 10.791}, "sites": [["Ca", "18e", 0.3675, 0, 0.25], ["Sc", "6a", 0, 0, 0.25], ["Rh", "6b", 0, 0, 0], ["O", "36f", 0.0227, 0.1817, 0.3819]]}}, "values": {"formation_energy_eV_per_atom": -2.876, "energy_above_hull_meV_per_atom": 0, "cohesive_energy_eV_per_atom": 5.85, "band_gap_eV": 2.8, "gap_is_direct": false, "least_direct_gap_eV": 2.81, "density_g_per_cm3": 4.54, "volume_Å3_per_atom": 12.1, "magnetic_order": "none", "dimensions_of_bonding": 3, "is_polar": false, "nearest_neighbours_Å": {"Rh–O": 2.04, "Sc–O": 2.13, "Ca–O": 2.32}, "neighbours": {"Ca": "8 O at 2.32 to 2.60 Å", "Sc": "6 O at 2.13 Å [ScO₆ trigonal prism]", "Rh": "6 O at 2.04 Å [RhO₆ octahedron, angles 85 to 95°]", "O": "1 Rh at 2.04 Å, 1 Sc at 2.13 Å and 4 Ca at 2.32 to 2.60 Å"}, "shortest_distances_of_other_pairs_Å": {"Sc–Rh": 2.7, "Ca–Rh": 3.07, "Ca–Sc": 3.4, "Ca–Ca": 3.44}, "lowest_mixture_of_other_formulas": [{"formula": "CaO", "space_group": "Fm-3m", "share_of_atoms": 0.364, "formation_energy_eV_per_atom": -3.219, "structure_is_from": "the Materials Project"}, {"formula": "CaRh2O4", "space_group": "Pnma", "share_of_atoms": 0.318, "formation_energy_eV_per_atom": -1.662, "structure_is_from": "the Materials Project"}, {"formula": "CaSc2O4", "space_group": "Pnma", "share_of_atoms": 0.318, "formation_energy_eV_per_atom": -3.692, "structure_is_from": "the Materials Project"}], "energy_above_that_mixture_meV_per_atom": -2}, "notes_on_the_results": {"notes": ["Through its 8 O, Ca shares faces with 4 Ca and 2 Rh, edges with 4 Ca and 3 Sc, and corners with 4 Ca, 2 Sc and 2 Rh. Through its 6 O, Sc shares faces with 2 Rh, edges with 9 Ca, and corners with 6 Ca. Through its 6 O, Rh shares faces with 6 Ca and 2 Sc, and corners with 6 Ca.", "The relaxed crystal is itself among the listed phases, one built by analogy with a form of Sr₃ScRhO₆.", "No moments survive from a start with parallel spins.", "The band gap is indirect, from Γ to a point near k = (0.46, 0, 0.24). The least direct gap lies at Γ. Here k is in the reciprocal axes of the conventional cell."]}, "run_times": {"relaxation_and_ground_state": ["The learned potential PET-MAD, first guess at the structure, which DFT may not use (22 atoms): 11 s on 4 vCPUs (AMD EPYC).", "r²SCAN single point, 2 runs (22 atoms): 16 s (54 k-points, spin-polarised) and 19 s (175 k-points) on 4 vCPUs (AMD EPYC).", "r²SCAN relaxation (22 atoms, 54 k-points, 5 steps): 7 s on 16 vCPUs (AMD EPYC).", "r²SCAN single point with band energies (22 atoms, 54 k-points, bands at 43 k-points): 9 s on 16 vCPUs (AMD EPYC).", "r²SCAN single point with band energies, 2 runs (22 atoms, 54 k-points): 13 s (bands at 12 k-points) and 18 s (bands at 26 k-points) on 4 vCPUs (AMD EPYC).", "Together these used 9.4 vCPU-minutes."]}}